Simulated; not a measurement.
{"formula": "CaLa2Y", "space_group": "R3m", "property": "relaxed structure and formation energy", "method": {"name": "r²SCAN", "program": "dft", "known_error": "On alloys and other crystals with few anions or none in our tests, it missed measured formation enthalpies by 0.05 eV per atom and volumes by 1.5% on average. Its competing phases and elements may have used any of our builds. Put on one zero, their energies agreed within 0.13 meV per atom in nine of ten, but about one magnetic run in fifty ended in another state."}, "notes": ["A learned potential took the relaxation's first steps, and DFT finished it. No distortion of lower symmetry was looked for, except any that an order of spins or orbitals brings, so the crystal may be unstable against one.", "The hull is built from a list of measured and predicted phases of these elements, in the same method. Most of those were relaxed by a learned potential and then loosely by DFT, which in a few left the potential's cell as it was.", "In our tests the cohesive energies of 22 transition metals missed by 0.4 eV per atom on average, and a compound carries its elements' errors in proportion.", "The states at the Fermi level are averaged over about 0.1 eV.", "A label such as La1 counts that element's sites, in the structure's order.", "The formation energy is relative to fcc Ca, double hcp La and hcp Y (ferromagnetic in r²SCAN, unlike the real metal; the moments lower that metal by about 40 meV per Y atom).", "Our list of phases has no other structure of this formula, so none was compared.", "r²SCAN can give a metal moments that are too large, or that the real one lacks, and can choose the wrong order."], "structure": {"cell": {"a": 3.78, "c": 37.273}, "sites": [["Ca", "3a", 0, 0, 0], ["La", "3a", 0, 0, 0.2455], ["La", "3a", 0, 0, 0.4202], ["Y", "3a", 0, 0, 0.8325]], "relaxed_in": "r²SCAN", "before_relaxation": {"source": "a calculated one from the Alexandria database", "space_group": "R3m", "cell": {"a": 3.71, "c": 37.172}, "sites": [["Ca", "3a", 0, 0, 0], ["La", "3a", 0, 0, 0.2449], ["La", "3a", 0, 0, 0.421], ["Y", "3a", 0, 0, 0.833]]}}, "values": {"formation_energy_eV_per_atom": 0.029, "energy_above_hull_meV_per_atom": 29, "cohesive_energy_eV_per_atom": 3.49, "band_gap_eV": 0.0, "states_at_fermi_level_per_eV_per_atom": 1.03, "unenhanced_sommerfeld_coefficient_mJ_per_K2_per_mol_of_atoms": 2.42, "density_g_per_cm3": 4.39, "volume_Å3_per_atom": 38.44, "magnetic_order": "antiferromagnetic", "kind_of_order_is_decided_in_this_method": true, "net_moment_μB_per_formula_unit": 0.0, "dimensions_of_bonding": 3, "is_polar": true, "nearest_neighbours_Å": {"La–Y": 3.67, "Ca–Ca": 3.78}, "neighbours": {"Ca": "6 Ca at 3.78 Å and 6 La (3 at 3.90 and 3 at 3.93 Å) [anticuboctahedron]", "La1": "3 Y at 3.68 Å, 6 La at 3.78 Å and 3 Ca at 3.93 Å [anticuboctahedron]", "La2": "3 Y at 3.67 Å, 6 La at 3.78 Å and 3 Ca at 3.90 Å [cuboctahedron]", "Y": "6 La (3 at 3.67 and 3 at 3.68 Å) and 6 Y at 3.78 Å [cuboctahedron]"}, "lowest_mixture_of_other_formulas": [{"formula": "La", "share_of_atoms": 0.5}, {"formula": "Ca", "share_of_atoms": 0.25}, {"formula": "Y", "share_of_atoms": 0.25}], "energy_above_that_mixture_meV_per_atom": 29}, "run_times": {"relaxation_and_ground_state": ["The learned potential PET-MAD, first guess at the structure, which DFT may not use (4 atoms): 12 s on 4 vCPUs (Intel Xeon).", "r²SCAN single point, 6 runs: from 5 s (4 atoms, 432 k-points, light settings) to 56 s (4 atoms, 432 k-points, spin-polarised, light settings) on 4 vCPUs, summing to 3.4 min.", "r²SCAN single point, 2 runs (8 atoms, 196 k-points, spin-polarised, light settings): 24 to 55 s each on 16 vCPUs (AMD EPYC).", "r²SCAN relaxation (4 atoms, 256 k-points, spin-polarised, 6 steps): 2.1 min on 4 vCPUs (Intel Xeon).", "r²SCAN relaxation, 4 runs (spin-polarised): from 38 s (8 atoms, 169 k-points, 5 steps) to 90 s (4 atoms, 1,568 k-points, 6 steps) on 16 vCPUs (AMD EPYC), summing to 4.6 min.", "r²SCAN single point with band energies (8 atoms, 784 k-points, bands at 91 k-points, spin-polarised): 66 s on 16 vCPUs (AMD EPYC).", "Together these used 2.2 vCPU-hours."]}}